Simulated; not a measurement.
{"formula": "Ca2PdGa6", "space_group": "P-3m1", "property": "electric field gradients and quadrupole couplings", "method": {"name": "r²SCAN", "program": "our DFT code", "known_error": "In our tests on 74 crystals, 83 quadrupole couplings of various elements lay typically 10% from the measured ones, and within 25% four times in five, though small ones can be far off."}, "notes": ["The gradients are for atoms at rest. Vzz is the tensor's principal value of largest size. A coupling is the size of eQVzz/h, for the isotope's tabulated quadrupole moment Q (Stone, IAEA, INDC(NDS)-0833, 2021).", "The gradient at Pd is what is left of large parts that cancel. In our repeats of gradients over 0.3 × 10²¹ V/m² that passed our other checks, our DFT code's and VASP's sizes differed by over a quarter at 3 of 36 sites of Pd and 12 of 55 of Pt."], "caution": "Some of these results are doubtful; see the notes after them.", "values": {"sites": {"Ca": {"Vzz_1e21_V_per_m2": 1.39, "asymmetry": 0.0, "isotope": "43Ca", "quadrupole_coupling_size_MHz": 1.38, "highest_NQR_line_MHz": 0.295}, "Pd": {"Vzz_1e21_V_per_m2": -2.07, "asymmetry": 0.0, "isotope": "105Pd", "quadrupole_coupling_size_MHz": 33.0, "highest_NQR_line_MHz": 9.89}, "Ga": {"Vzz_1e21_V_per_m2": -4.91, "asymmetry": 0.52, "Vzz_axis": "along c", "isotope": "69Ga", "quadrupole_coupling_size_MHz": 20.3, "highest_NQR_line_MHz": 10.6}}}, "structure": {"cell": {"a": 5.748, "c": 5.977}, "sites": [["Ca", "2d", "1/3", "2/3", 0.1317], ["Pd", "1a", 0, 0, 0], ["Ga", "6i", 0.1727, 0.8273, 0.6696]], "relaxed_in": "r²SCAN", "starting_structure": "a calculated one from the Alexandria database"}, "ground_state": {"method": "r²SCAN", "program": "our DFT code", "energy_above_hull_meV_per_atom": 66, "magnetic_order": "none"}, "notes_on_the_results": {"notes": ["By Löwdin's projections, Ga's p orbital along the axis of Vzz holds 0.80 electrons, and the two across it 0.68 each on average. These counts move charge from anions to cations, so they compare only between sites with like neighbours, and to about 0.03 electron. In our tests an imbalance of under 0.2 electron followed the gradient poorly.", "At Ca and Pd, a coarser mesh of k-points may change the gradient by up to a quarter, or by 0.04 × 10²¹ V/m² where it is small."]}, "run_times": {"this_property": ["Our DFT code, r²SCAN single point with electric field gradients, 2 runs (9 atoms): 10 s (1,152 k-points) and 18 s (14×14×14 k-mesh) on 16 vCPUs (AMD EPYC).", "Our DFT code, r²SCAN single point (9 atoms, 675 k-points): 30 s on 4 vCPUs (AMD EPYC).", "Together these used 9.5 vCPU-minutes."]}}